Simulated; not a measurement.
{"material": "amorphous SiO₂/largely crystalline HfO₂ with an oxide layer of 75% U and 25% Be", "family": "dipole layers between amorphous silica and largely crystalline hafnia", "design": {"dopant": "Be", "codopant": "U", "share": 75}, "added_cations_1e14_per_cm2": {"Be": 1.81, "U": 5.44}, "method": "Learned potentials made this structure. NEP89 quenched the two films, and PET-MAD relaxed them, and then, with every mass set to 25 u, melted the middle of the stack at 5000 K, held it at 3200 K for 4.5 ps, cooled it to 1400 K in 9 ps and then to 100 K, and relaxed it. r²SCAN at 500 eV (PAW, Γ point, dipole correction) then relaxed it for up to 12 steps, towards 0.12 eV/Å. Atoms tagged 0 stayed where the potentials put them, and those tagged 2 moved as one body. The undoped stacks' and crystalline oxides' values were calculated beforehand in the DFT code, with the same PAW files. A threshold shift is the vacuum step of a blank, which is the same stack with a layer of HfO₂, less this stack's.", "check_against_measurements": "This method missed its check: for six elements, differences between mean shifts were 0.32 V off, where 0.25 was allowed and predicting no change gives 0.44. That supports a large change's direction, and not its size. The other quantities are unchecked. No measured shift was compared for Be. No measured shift was compared for U.", "limits": "There is no silicon channel, gate metal or fixed charge, and the layer was put at the interface by hand. The potentials have no explicit long-range electrostatics. PET-MAD's energies favour large dipoles more than r²SCAN's do, so it probably exaggerates differences between layers. The slab's free faces can set its gap. The melt's height is fixed by an assumed volume for each oxide, which the added thickness mostly repeats.", "note": "This is one small glass. Its step scatters from glass to glass by 0.6 to 1.2 V, depending on the layer, so only the mean of many is a prediction. A state's shares are as the DFT code divides it among the atoms, and another division would give other shares.", "zero_of_the_shifts": "The blank only adds HfO₂ to HfO₂, which should shift nothing, yet its vacuum step lies 0.26 ± 0.05 V from that of the stack with no layer, for an unknown cause. So the zero of these shifts is unsure by about that much, and those from the blank were mostly more negative than the measured ones. This layer's mean shift is negative from the blank and positive from the stack with no layer, so the calculation doesn't show which way it moves a threshold.", "threshold_shift_of_all_cells_V": {"mean": -0.044, "standard_error": 0.062, "cells": 123, "mean_from_the_stack_with_no_layer": 0.228}, "r2SCAN": {"vacuum_step_hafnia_less_silica_eV": -1.092, "slab_gap_eV": 1.454, "highest_filled_state_shares": {"O": 0.95, "Si": 0.0, "Hf": 0.05, "U": 0.0, "Be": 0.0}, "lowest_empty_state_shares": {"O": 0.11, "Si": 0.0, "Hf": 0.01, "U": 0.88, "Be": 0.0}, "threshold_shift_V": -0.53, "largest_force_left_eV_per_angstrom": 0.094, "dopants": {"Be": {"effective_coordination_number": 3.11, "oxygen_bond_angstrom": 1.607, "share_of_its_oxygens_on_Si": 0.14, "share_of_its_oxygens_on_Hf": 0.57}, "U": {"effective_coordination_number": 4.01, "oxygen_bond_angstrom": 1.976, "share_of_its_oxygens_on_Si": 0.05, "share_of_its_oxygens_on_Hf": 0.43}}, "Si_O_Si_bridges": 47, "oxygens_on_one_Si": 2, "O_O_bonds": 0}, "structure_from_the_learned_potentials": {"cell_angstrom": [10.5, 10.5, 30.0], "elements": "O Si O Si O O O Si Si Si Si O O O O O O O Si O O O O O O O O Si Si O O O Si Si Si Si O O O O O Si O Si Si O O Si O O O Si Si Si O O Si O O O O O O O O O O Si Si O O Si O O O O Hf O Hf O Hf O O O O O O O Hf O O O O Hf O Hf Hf Hf Hf Hf O O O O O O O O Hf Hf O O O O O O O O Hf Hf O O Hf O Hf O O Hf O Hf O Hf O O Hf O Hf O Hf Hf O Hf O O U U O O O O O O O O Be O O U O O O U O O O O O O O U U Be", "tags": "1110001101110111100011001101110100101100111100011110000000010000010000011221121111111212211212212211222212111121112221121222222221121121221211221111111111111111111111111111", "positions_angstrom": [[8.342, 5.246, 12.137], [3.207, 2.28, 12.068], [6.353, 2.355, 10.085], [8.991, 2.382, 6.492], [5.299, 9.043, 7.392], [9.316, 6.219, 5.406], [2.232, 1.178, 12.797], [8.733, 1.035, 11.77], [4.609, 7.704, 7.974], [2.066, 4.95, 11.484], [6.139, 2.389, 11.711], [2.111, 10.307, 10.576], [9.418, 9.768, 7.754], [9.844, 1.907, 12.527], [7.136, 5.274, 9.863], [3.012, 6.292, 11.504], [4.367, 5.157, 9.652], [3.86, 3.095, 8.28], [1.38, 1.75, 6.851], [6.755, 5.609, 5.399], [2.697, 3.77, 12.444], [4.511, 7.707, 9.605], [10.026, 8.776, 5.405], [5.055, 3.831, 6.14], [6.189, 3.944, 12.104], [8.695, 1.278, 10.147], [8.08, 2.36, 7.846], [4.4, 6.453, 10.642], [9.709, 5.891, 11.564], [9.626, 7.41, 12.072], [10.437, 7.407, 7.604], [7.276, 1.453, 12.378], [5.292, 5.45, 6.072], [2.692, 6.386, 6.423], [2.675, 0.905, 9.538], [8.342, 5.941, 9.032], [5.693, 6.402, 11.626], [9.684, 5.732, 9.935], [0.071, 2.704, 6.765], [8.96, 0.892, 5.788], [1.951, 4.438, 9.936], [2.224, 10.078, 12.192], [8.809, 2.203, 15.456], [10.061, 8.872, 11.6], [9.948, 10.167, 6.256], [8.339, 5.241, 7.591], [8.464, 3.611, 5.573], [7.46, 1.588, 9.143], [8.902, 9.936, 11.945], [0.863, 9.265, 12.458], [4.741, 1.897, 12.364], [4.161, 2.634, 6.758], [5.199, 0.071, 7.906], [8.218, 5.172, 5.972], [0.951, 0.298, 6.253], [2.693, 2.35, 6.086], [10.4, 7.28, 5.973], [2.547, 5.174, 7.516], [3.906, 0.121, 8.885], [10.317, 8.776, 9.988], [8.208, 7.57, 8.873], [5.4, 6.366, 7.439], [3.919, 6.022, 5.389], [6.625, 0.3, 8.614], [1.715, 1.569, 8.415], [3.085, 2.139, 10.481], [4.995, 1.237, 6.78], [9.597, 8.398, 8.604], [3.162, 4.442, 8.844], [3.12, 7.67, 7.317], [1.366, 6.71, 5.572], [6.857, 5.256, 11.468], [5.113, 4.703, 18.997], [1.825, 9.867, 24.607], [1.826, 6.37, 24.611], [10.248, 5.13, 18.59], [3.786, 4.53, 20.559], [1.823, 2.867, 24.607], [6.575, 3.106, 19.3], [2.582, 1.01, 18.662], [3.974, 5.06, 17.161], [5.397, 9.893, 20.985], [2.82, 6.334, 20.555], [5.321, 6.392, 20.94], [4.657, 5.189, 15.312], [4.23, 4.62, 22.597], [4.923, 8.126, 14.866], [9.479, 4.625, 22.596], [2.976, 8.118, 24.182], [0.11, 6.436, 20.876], [5.628, 6.424, 17.249], [9.483, 8.117, 22.598], [7.715, 4.856, 18.712], [2.972, 1.118, 24.18], [6.751, 1.12, 22.794], [1.454, 6.37, 18.974], [0.39, 9.868, 23.077], [5.64, 6.369, 23.082], [3.891, 8.152, 20.501], [4.078, 1.101, 20.502], [9.476, 1.124, 22.595], [1.505, 4.62, 22.792], [9.516, 9.872, 24.545], [9.514, 2.872, 24.547], [8.255, 10.012, 20.541], [9.518, 6.369, 24.553], [7.912, 4.964, 15.898], [2.809, 2.683, 20.708], [6.673, 9.858, 19.288], [6.506, 6.494, 19.279], [6.755, 4.621, 22.791], [3.355, 10.172, 15.374], [8.084, 3.042, 20.479], [5.699, 1.203, 19.222], [4.226, 1.119, 22.597], [7.077, 6.369, 24.61], [4.267, 9.87, 24.555], [2.172, 2.182, 15.684], [9.229, 8.048, 20.49], [8.222, 1.12, 24.179], [2.42, 4.407, 18.925], [4.267, 6.367, 24.55], [8.226, 8.118, 24.181], [1.51, 8.119, 22.791], [2.972, 4.617, 24.181], [7.074, 2.871, 24.608], [6.757, 8.118, 22.793], [5.636, 2.87, 23.081], [7.076, 9.868, 24.608], [1.244, 2.67, 19.329], [8.449, 7.475, 16.353], [5.638, 9.868, 23.082], [5.294, 2.974, 20.964], [0.285, 10.118, 17.324], [0.387, 2.87, 23.078], [2.455, 8.231, 19.003], [8.224, 4.62, 24.181], [1.501, 1.119, 22.79], [9.22, 4.733, 20.414], [0.389, 6.37, 23.081], [8.005, 6.404, 20.746], [1.32, 9.905, 19.312], [4.232, 8.125, 22.6], [4.264, 2.869, 24.549], [9.378, 8.926, 16.958], [3.767, 1.218, 16.411], [10.421, 2.797, 17.558], [0.049, 1.067, 19.717], [0.264, 3.4, 20.857], [8.224, 9.898, 15.366], [5.492, 0.055, 16.982], [3.47, 9.344, 12.83], [7.831, 8.095, 18.865], [0.331, 0.297, 14.619], [3.932, 9.139, 14.259], [4.196, 2.932, 17.221], [2.856, 9.976, 20.731], [6.185, 6.633, 15.273], [8.037, 0.012, 17.784], [10.451, 8.084, 18.776], [5.339, 8.26, 19.109], [0.353, 2.074, 14.454], [7.215, 6.926, 13.835], [7.297, 2.631, 17.442], [5.645, 1.762, 15.157], [0.591, 5.231, 12.071], [0.151, 3.88, 14.867], [2.407, 6.217, 17.195], [0.166, 9.584, 20.999], [7.168, 0.97, 16.063], [9.094, 3.963, 16.891], [9.546, 0.461, 20.83]]}, "structure_after_r2SCAN": {"cell_angstrom": [10.5, 10.5, 30.0], "elements": "O Si O Si O O O Si Si Si Si O O O O O O O Si O O O O O O O O Si Si O O O Si Si Si Si O O O O O Si O Si Si O O Si O O O Si Si Si O O Si O O O O O O O O O O Si Si O O Si O O O O Hf O Hf O Hf O O O O O O O Hf O O O O Hf O Hf Hf Hf Hf Hf O O O O O O O O Hf Hf O O O O O O O O Hf Hf O O Hf O Hf O O Hf O Hf O Hf O O Hf O Hf O Hf Hf O Hf O O U U O O O O O O O O Be O O U O O O U O O O O O O O U U Be", "tags": "1110001101110111100011001101110100101100111100011110000000010000010000011221121111111212211212212211222212111121112221121222222221121121221211221111111111111111111111111111", "positions_angstrom": [[8.331, 5.265, 12.149], [3.203, 2.301, 12.058], [6.347, 2.354, 10.082], [8.991, 2.382, 6.492], [5.299, 9.043, 7.392], [9.316, 6.219, 5.406], [2.192, 1.229, 12.78], [8.724, 1.037, 11.752], [4.609, 7.704, 7.974], [2.062, 4.966, 11.472], [6.133, 2.393, 11.704], [2.108, 10.321, 10.584], [9.418, 9.768, 7.754], [9.854, 1.923, 12.477], [7.135, 5.275, 9.862], [3.0, 6.312, 11.486], [4.367, 5.152, 9.658], [3.86, 3.095, 8.28], [1.38, 1.75, 6.851], [6.755, 5.609, 5.399], [2.712, 3.798, 12.43], [4.512, 7.708, 9.603], [10.026, 8.776, 5.405], [5.055, 3.831, 6.14], [6.193, 3.947, 12.097], [8.686, 1.275, 10.137], [8.08, 2.36, 7.846], [4.394, 6.455, 10.633], [9.705, 5.896, 11.568], [9.64, 7.414, 12.08], [10.437, 7.407, 7.604], [7.276, 1.466, 12.381], [5.292, 5.45, 6.072], [2.692, 6.386, 6.423], [2.677, 0.91, 9.537], [8.342, 5.941, 9.032], [5.685, 6.4, 11.618], [9.679, 5.732, 9.943], [0.071, 2.704, 6.765], [8.96, 0.892, 5.788], [1.947, 4.437, 9.933], [2.192, 10.126, 12.203], [8.732, 2.216, 15.31], [10.051, 8.882, 11.6], [9.948, 10.167, 6.256], [8.339, 5.241, 7.591], [8.464, 3.611, 5.573], [7.454, 1.59, 9.135], [8.888, 9.942, 11.949], [0.84, 9.302, 12.466], [4.733, 1.91, 12.361], [4.161, 2.634, 6.758], [5.199, 0.071, 7.906], [8.218, 5.172, 5.972], [0.951, 0.298, 6.253], [2.693, 2.35, 6.086], [10.4, 7.28, 5.973], [2.547, 5.174, 7.516], [3.906, 0.121, 8.885], [10.313, 8.777, 9.993], [8.208, 7.57, 8.873], [5.4, 6.366, 7.439], [3.919, 6.022, 5.389], [6.625, 0.3, 8.614], [1.715, 1.569, 8.415], [3.093, 2.147, 10.474], [4.995, 1.237, 6.78], [9.597, 8.398, 8.604], [3.162, 4.442, 8.844], [3.12, 7.67, 7.317], [1.366, 6.71, 5.572], [6.854, 5.262, 11.463], [5.101, 4.924, 18.88], [1.764, 10.108, 24.494], [1.765, 6.61, 24.498], [10.279, 5.221, 18.509], [3.757, 4.75, 20.451], [1.762, 3.107, 24.495], [6.532, 3.33, 19.175], [2.541, 1.248, 18.517], [3.961, 5.294, 17.047], [5.349, 10.12, 20.846], [2.78, 6.552, 20.453], [5.273, 6.617, 20.817], [4.698, 5.421, 15.211], [4.169, 4.86, 22.485], [5.001, 8.351, 14.828], [9.419, 4.866, 22.484], [2.915, 8.359, 24.07], [0.057, 6.665, 20.762], [5.612, 6.649, 17.151], [9.422, 8.358, 22.485], [7.699, 5.062, 18.535], [2.912, 1.358, 24.067], [6.69, 1.361, 22.681], [1.44, 6.577, 18.886], [0.329, 10.108, 22.965], [5.58, 6.61, 22.969], [3.848, 8.388, 20.397], [4.025, 1.339, 20.41], [9.416, 1.364, 22.482], [1.444, 4.86, 22.68], [9.455, 10.112, 24.433], [9.453, 3.112, 24.434], [8.198, 10.246, 20.366], [9.457, 6.61, 24.44], [7.805, 4.982, 15.699], [2.749, 2.912, 20.581], [6.587, 10.086, 19.121], [6.462, 6.716, 19.155], [6.694, 4.861, 22.679], [3.35, 10.303, 15.453], [8.03, 3.289, 20.359], [5.614, 1.448, 19.093], [4.165, 1.359, 22.484], [7.016, 6.609, 24.498], [4.206, 10.111, 24.442], [2.135, 2.249, 15.602], [9.164, 8.287, 20.386], [8.161, 1.36, 24.066], [2.423, 4.629, 18.797], [4.206, 6.607, 24.438], [8.165, 8.359, 24.069], [1.449, 8.359, 22.679], [2.912, 4.857, 24.069], [7.013, 3.112, 24.496], [6.696, 8.358, 22.68], [5.576, 3.111, 22.968], [7.015, 10.108, 24.495], [1.171, 2.942, 19.213], [8.648, 7.389, 16.316], [5.577, 10.109, 22.97], [5.251, 3.212, 20.845], [0.274, 10.244, 17.239], [0.326, 3.11, 22.966], [2.404, 8.456, 18.914], [8.163, 4.86, 24.068], [1.44, 1.359, 22.678], [9.187, 4.957, 20.318], [0.328, 6.611, 22.969], [7.954, 6.634, 20.594], [1.272, 10.137, 19.197], [4.171, 8.365, 22.488], [4.203, 3.109, 24.437], [9.36, 9.011, 16.887], [3.743, 1.379, 16.435], [10.317, 2.938, 17.409], [0.024, 1.311, 19.601], [0.221, 3.63, 20.761], [8.122, 9.821, 15.355], [5.63, 0.124, 17.001], [3.428, 9.422, 12.889], [7.787, 8.327, 18.68], [0.263, 0.378, 14.599], [3.929, 9.297, 14.304], [4.165, 3.146, 17.098], [2.806, 10.222, 20.61], [6.244, 6.839, 15.208], [8.134, 0.202, 17.661], [10.404, 8.234, 18.683], [5.291, 8.468, 18.993], [0.291, 2.153, 14.42], [7.194, 7.113, 13.731], [7.341, 2.761, 17.357], [5.513, 1.798, 15.162], [0.587, 5.228, 12.069], [0.03, 3.975, 14.851], [2.415, 6.46, 17.1], [0.1, 9.819, 20.872], [7.161, 1.054, 15.991], [9.031, 4.149, 16.774], [9.501, 0.668, 20.677]]}, "run_times": ["melt and quench of 2 cells with the learned potential PET-MAD, 64 runs (172 atoms): 2,895 to 4,950 s each on 4 vCPUs (AMD EPYC, Intel Xeon).", "r²SCAN relaxation, 128 runs (172 atoms): 465 to 4,455 s each on 16 vCPUs (AMD EPYC, Intel Xeon).", "HSE06 single point, 4 runs (172 atoms): 569 to 924 s each on 16 vCPUs (AMD EPYC)."]}